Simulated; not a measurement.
{"formula": "Mg3HgS4", "space_group": "Pmn2_1", "property": "self-trapping of a carrier as a small polaron", "of": {"carrier": "electron"}, "method": {"name": "r²SCAN supercell at one k-point, searched from several distortions in PBEsol, with the carrier's self-interaction avoided by taking its energy from an orbital of the distorted, neutral cell and its forces from a run with a twentieth of it, and corrected for the cell's size", "program": "VASP 6.6.1, with our DFT code for the permittivities, and pydefect 0.10.1 for the correction", "known_error": "In 34 cases in oxides and halides, of which only three were free holes, it agreed with measurement on whether a carrier traps itself."}, "notes": ["A starting distortion around a single atom was calculated for Hg, and for no other element.", "The values leave out spin–orbit coupling.", "The remaining notes are on the crystal's structure and ground state.", "The gap in r²SCAN is typically 20 to 30% too narrow, by our tests."], "structure": {"cell": {"a": 8.114, "b": 7.025, "c": 6.585}, "sites": [["Mg", "2a", 0, 0.1684, 0], ["Mg", "4b", 0.2501, 0.6662, 0.0005], ["Hg", "2a", 0, 0.8333, 0.4975], ["S", "2a", 0, 0.1791, 0.6277], ["S", "2a", 0, 0.8351, 0.1064], ["S", "4b", 0.2413, 0.3389, 0.1282]], "relaxed_in": "r²SCAN", "starting_structure": "a calculated one from the Alexandria database"}, "values": {"trapping_energy_eV": 0.0}, "ground_state": {"method": "r²SCAN", "program": "our DFT code", "energy_above_hull_meV_per_atom": 29, "magnetic_order": "none"}, "notes_on_the_results": {"notes": ["The supercell has 48 atoms, and its images lie 9.6 Å apart. In that cell, at one mean-value k-point, away from Γ, VASP relaxed one starting distortion with PBEsol, and then with r²SCAN the lowest that stayed localised. In r²SCAN, at that k-point, the undistorted cell's lowest empty orbital is 52% on S and 43% on Hg, counting only what lies within spheres about the atoms, which would miss much of it if it is s-like. The electron's level is the energy of the lowest empty orbital of the distorted, neutral cell.", "A localised electron is only metastable, and costs 0.14 eV more than a free one at the conduction-band bottom. So the trapping energy is given as 0. Its level lies 0.69 eV below that edge, and the distortion costs 0.83 eV.", "45% of its orbital is on one Hg, with 47% in all on four S nearby. The Hg's 4 bonds to S, of 2.58 Å, lengthen by 0.22 Å.", "These energies already include pydefect's correction for the cell's small size, mostly for the ions' polarisation beyond it. It lowers the electron's energy by 0.17 eV and deepens its level by 0.35 eV, but those parts depend on the supercell, and only the totals belong to the crystal. The correction uses a high-frequency permittivity of 4.4 to 4.6 by axis, and a static permittivity of 8.0 to 8.7 by axis."]}, "run_times": {"this_property": ["Our DFT code, r²SCAN single point (16 atoms, 36 k-points): 15 s on 4 vCPUs (AMD EPYC).", "Our DFT code, r²SCAN DFPT Γ-point phonons, permittivity and Born charges with their ground state (16 atoms, 48 k-points, further k-points of its own for the field's response): 66 s on 16 vCPUs (AMD EPYC).", "pydefect, finite-size charge corrections, 2 runs: 2 s each on 4 vCPUs (Intel Xeon)."]}}